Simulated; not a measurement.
{"formula": "SrMn(AsO4)2", "space_group": "C2/m", "property": "infrared spectrum", "method": {"name": "r²SCAN+U (U = 1.7 eV on Mn), from the harmonic vibrations at Γ and the Born charges, with those charges from Berry phases, and with the electronic permittivity in HSE06", "program": "dft", "known_error": "In our tests of r²SCAN on 200 measured infrared and Raman lines of 41 crystals, half of the frequencies were within 1.6% and nine in ten within 7%, soft ones worst, but no intensity was compared with a measurement; none of those tests was on a magnet."}, "notes": ["In our tests HSE06's electronic permittivity was 5% below the measured one in MnO, and 7 to 25% below PBEsol+U's in four oxides.", "By symmetry, the optical modes are 9Ag + 6Bg, seen in Raman spectra alone; and 7Au + 11Bu, seen in infrared spectra alone.", "Only a few kinds of bond are examined in naming a mode's motion, so it may also stretch others.", "The magnetic order has less symmetry than the atoms, and the modes are averaged over its domains, so any splitting that it causes is left out.", "The lines are at their harmonic, transverse frequencies. Stability away from Γ wasn't calculated. Intensities are areas, averaged over directions and for a mole of the formula as it's written. A relative one has the largest as 100, and is null where symmetry forbids the line. Brackets give the direction of the field that is absorbed. Only the main shares of the kinetic energy are given.", "The remaining notes are on the crystal's structure and ground state.", "In our tests on oxides, the gap in r²SCAN with a U missed measured ones by 0.5 eV on average, and was about as often too wide as too narrow.", "r²SCAN+U can choose the wrong magnetic order, or give one to a crystal that really has none."], "caution": "Some of these results are doubtful; see the notes after them.", "values": {"infrared_active_lines": 18, "strongest_line_cm-1": 713, "its_intensity_km_per_mol": 2552, "total_intensity_km_per_mol": 9730, "highest_polar_longitudinal_frequency_cm-1": 937, "lines": [{"frequency_cm-1": 33, "symmetry": "Au (∥ b)", "relative_intensity": 6, "raman_active": false, "kinetic_energy": "Sr 63%, O 30%"}, {"frequency_cm-1": 99, "symmetry": "Bu (⊥ b)", "relative_intensity": 1, "raman_active": false, "kinetic_energy": "Sr 77%"}, {"frequency_cm-1": 133, "symmetry": "Bg", "relative_intensity": null, "raman_active": true, "kinetic_energy": "O 97%", "motion": "turns AsO₄ groups"}, {"frequency_cm-1": 142, "symmetry": "Ag", "relative_intensity": null, "raman_active": true, "kinetic_energy": "As 57%, O 43%", "motion": "shifts AsO₄ groups"}, {"frequency_cm-1": 162, "symmetry": "Au (∥ b)", "relative_intensity": 2, "raman_active": false, "kinetic_energy": "O 73%, Sr 15%", "motion": "turns AsO₄ groups"}, {"frequency_cm-1": 164, "symmetry": "Bu (⊥ b)", "relative_intensity": 7, "raman_active": false, "kinetic_energy": "Sr 72%"}, {"frequency_cm-1": 171, "symmetry": "Bg", "relative_intensity": null, "raman_active": true, "kinetic_energy": "As 54%, O 46%", "motion": "shifts AsO₄ groups"}, {"frequency_cm-1": 196, "symmetry": "Ag", "relative_intensity": null, "raman_active": true, "kinetic_energy": "As 60%, O 40%", "motion": "shifts AsO₄ groups"}, {"frequency_cm-1": 222, "symmetry": "Au (∥ b)", "relative_intensity": 0, "raman_active": false, "kinetic_energy": "O 99%", "motion": "turns AsO₄ groups"}, {"frequency_cm-1": 223, "symmetry": "Bu (⊥ b)", "relative_intensity": 6, "raman_active": false, "kinetic_energy": "O 78%", "motion": "turns AsO₄ groups"}, {"frequency_cm-1": 280, "symmetry": "Bg", "relative_intensity": null, "raman_active": true, "kinetic_energy": "O 93%", "motion": "turns AsO₄ groups"}, {"frequency_cm-1": 303, "symmetry": "Au (∥ b)", "relative_intensity": 42, "raman_active": false, "kinetic_energy": "O 74%, As 17%", "motion": "bends AsO₄ groups"}, {"frequency_cm-1": 310, "symmetry": "Bu (⊥ b)", "relative_intensity": 9, "raman_active": false, "kinetic_energy": "Mn 55%, As 23%, O 20%"}, {"frequency_cm-1": 321, "symmetry": "Ag", "relative_intensity": null, "raman_active": true, "kinetic_energy": "O 79%, As 21%"}, {"frequency_cm-1": 338, "symmetry": "Bu (⊥ b)", "relative_intensity": 14, "raman_active": false, "kinetic_energy": "O 84%", "motion": "bends AsO₄ groups"}, {"frequency_cm-1": 358, "symmetry": "Bu (⊥ b)", "relative_intensity": 8, "raman_active": false, "kinetic_energy": "O 55%, As 25%, Mn 19%", "motion": "bends AsO₄ groups"}, {"frequency_cm-1": 372, "symmetry": "Ag", "relative_intensity": null, "raman_active": true, "kinetic_energy": "O 86%", "motion": "bends AsO₄ groups"}, {"frequency_cm-1": 381, "symmetry": "Au (∥ b)", "relative_intensity": 0, "raman_active": false, "kinetic_energy": "Mn 46%, O 37%, As 16%"}, {"frequency_cm-1": 392, "symmetry": "Bg", "relative_intensity": null, "raman_active": true, "kinetic_energy": "O 80%, As 20%", "motion": "bends AsO₄ groups"}, {"frequency_cm-1": 425, "symmetry": "Ag", "relative_intensity": null, "raman_active": true, "kinetic_energy": "O 94%"}, {"frequency_cm-1": 448, "symmetry": "Bg", "relative_intensity": null, "raman_active": true, "kinetic_energy": "O 98%", "motion": "bends AsO₄ groups"}, {"frequency_cm-1": 482, "symmetry": "Au (∥ b)", "relative_intensity": 5, "raman_active": false, "kinetic_energy": "O 70%, Mn 20%", "motion": "stretches Mn–O"}, {"frequency_cm-1": 495, "symmetry": "Bu (⊥ b)", "relative_intensity": 25, "raman_active": false, "kinetic_energy": "O 51%, Mn 48%", "motion": "stretches Mn–O"}, {"frequency_cm-1": 545, "symmetry": "Ag", "relative_intensity": null, "raman_active": true, "kinetic_energy": "O 91%", "motion": "bends AsO₄ groups"}, {"frequency_cm-1": 568, "symmetry": "Bu (⊥ b)", "relative_intensity": 21, "raman_active": false, "kinetic_energy": "O 64%, Mn 24%", "motion": "bends AsO₄ groups"}, {"frequency_cm-1": 713, "symmetry": "Au (∥ b)", "relative_intensity": 100, "raman_active": false, "kinetic_energy": "O 86%", "motion": "stretches As–O antisymmetrically"}, {"frequency_cm-1": 759, "symmetry": "Bg", "relative_intensity": null, "raman_active": true, "kinetic_energy": "O 87%", "motion": "stretches As–O antisymmetrically"}, {"frequency_cm-1": 770, "symmetry": "Bu (⊥ b)", "relative_intensity": 75, "raman_active": false, "kinetic_energy": "O 88%", "motion": "stretches As–O antisymmetrically"}, {"frequency_cm-1": 810, "symmetry": "Ag", "relative_intensity": null, "raman_active": true, "kinetic_energy": "O 88%", "motion": "stretches As–O antisymmetrically"}, {"frequency_cm-1": 847, "symmetry": "Bu (⊥ b)", "relative_intensity": 47, "raman_active": false, "kinetic_energy": "O 88%", "motion": "stretches As–O"}, {"frequency_cm-1": 874, "symmetry": "Ag", "relative_intensity": null, "raman_active": true, "kinetic_energy": "O 99%", "motion": "stretches As–O symmetrically"}, {"frequency_cm-1": 881, "symmetry": "Bu (⊥ b)", "relative_intensity": 13, "raman_active": false, "kinetic_energy": "O 89%", "motion": "stretches As–O"}, {"frequency_cm-1": 922, "symmetry": "Ag", "relative_intensity": null, "raman_active": true, "kinetic_energy": "O 79%, As 21%", "motion": "stretches As–O antisymmetrically"}]}, "structure": {"cell": {"a": 8.001, "b": 5.353, "c": 7.369, "beta": 93.81}, "sites": [["Sr", "2a", 0, 0, 0], ["Mn", "2c", 0, 0, 0.5], ["As", "4i", 0.3694, 0, 0.7036], ["O", "4i", 0.2325, 0, 0.5203], ["O", "4i", 0.3058, 0, 0.9128], ["O", "8j", 0.0046, 0.2423, 0.3104]], "relaxed_in": "r²SCAN+U (U = 1.7 eV on Mn)", "starting_structure": "a calculated one from the Alexandria database"}, "ground_state": {"method": "r²SCAN+U", "program": "dft", "energy_above_hull_meV_per_atom": 32, "magnetic_order": "antiferromagnetic"}, "notes_on_the_results": {"notes": ["The Born charges, as means over directions and each element's atoms, are 2.68 for Sr, 4.24 for Mn, 4.12 for As and −1.89 for O. A line's dipole needn't follow from the mean Born charges, since their principal values run from 2.18 to 3.48 for Sr, from 3.07 to 4.92 for Mn, from 3.13 to 4.91 for As and from −3.74 to −0.81 for O.", "The polar mode at 33 cm⁻¹ is so soft that a small error in the forces would move it far."]}, "run_times": {"this_property": ["r²SCAN+U finite-difference Γ-point phonons with their ground state (24 atoms, 54 k-points, spin-polarised): 14 min on 16 vCPUs (Intel Xeon).", "r²SCAN+U single point with Berry-phase polarisation, 37 runs (24 atoms, 96 k-points, spin-polarised): 22 s to 1.9 min each on 16 vCPUs, summing to 35 min.", "HSE06 single point (24 atoms, 16 k-points, spin-polarised): 1.9 min on 16 vCPUs (Intel Xeon).", "HSE06 DFPT permittivity and Born charges with their ground state (24 atoms, 16 k-points, further k-points of its own for the field's response, spin-polarised): 12 min on 32 vCPUs (Intel Xeon).", "Together these used 20 vCPU-hours."]}}